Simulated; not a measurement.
{"formula": "Sr4Mg3Ag2", "space_group": "C2/m", "property": "plasma frequency and Fermi velocity", "method": {"name": "r²SCAN", "program": "The DFT code and BoltzTraP2 26.3.1", "known_error": "In our tests on 28 metals, its plasma frequencies missed the measured ones by 13% in the median and were mostly too high, most of all in the magnets Fe and FeSn, at 1.7 and 2.6 times the measured."}, "notes": ["BoltzTraP2 interpolated the bands from 4424 irreducible k-points. The sums over the Fermi surface are at 300 K, without spin–orbit coupling. The plasma frequency is Drude's, unscreened. All electrons are taken to have one mean free path λ, which isn't calculated. Correlations that make electrons heavier are left out."], "values": {"plasma_frequency_eV": 3.3, "rms_fermi_velocity_1e5_m_per_s": 4.44, "resistivity_times_mean_free_path_1e-16_ohm_m2": 22.2, "lowest_plasma_frequency_eV": 2.86, "highest_plasma_frequency_eV": 3.81, "resistivity_times_mean_free_path_along_best_axis_1e-16_ohm_m2": 17.8, "resistivity_times_mean_free_path_along_worst_axis_1e-16_ohm_m2": 29.9}, "structure": {"cell": {"a": 17.671, "b": 4.484, "c": 8.121, "beta": 109.91}, "sites": [["Sr", "4i", 0.2307, 0, 0.189], ["Sr", "4i", 0.4201, 0, 0.6352], ["Mg", "2a", 0, 0, 0], ["Mg", "4i", 0.0918, 0, 0.7253], ["Ag", "4i", 0.4024, 0, 0.0519]], "relaxed_in": "r²SCAN", "starting_structure": "a calculated one from the Alexandria database"}, "ground_state": {"method": "r²SCAN", "program": "dft", "energy_above_hull_meV_per_atom": 53, "magnetic_order": "none"}, "notes_on_the_results": {"notes": ["The plasma frequency is 3.81 eV along b, 3.16 along c and 2.86 normal to the bc plane, with a root mean square of 3.30. On their own k-mesh, these sums have 0.71 states per eV and atom at the Fermi level.", "The resistivity times λ is 17.8 × 10⁻¹⁶ Ω m² along b, 22.0 at 13° from c and 29.9 at 13° from the normal to the bc plane, with a harmonic mean of 22.2."]}, "run_times": {"this_property": ["r²SCAN single point with band energies, 11 runs (9 atoms, 160 k-points): from 11 s (bands at 86 k-points) to 64 s (bands at 1,475 k-points) on 16 vCPUs, summing to 5.3 min.", "BoltzTraP2, band interpolation and Boltzmann transport, 4 runs (9 atoms, 7 bands): from 3 s (86 irreducible k-points) to 10 s (1,513 irreducible k-points) on 4 vCPUs (AMD EPYC), summing to 21 s.", "BoltzTraP2, band interpolation and Boltzmann transport (9 atoms, 7 bands, 4,424 irreducible k-points): 44 s on 32 vCPUs (Intel Xeon).", "Together these used 1.8 vCPU-hours."]}}